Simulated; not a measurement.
{"property": "formation energy and charge levels of a defect in a 2D semiconductor or insulator", "host": "monolayer WSe₂ (2H)", "formula": "WSe2", "defect": "an adatom of Hf", "symbol": "Hf_ad", "series": ["Adatoms on monolayer WSe₂, with what is put in changing", "Monolayers with Hf as an adatom, with the host changing", "Hf_ad in monolayer WSe₂, with the biaxial strain changing"], "method": "Plane-wave PAW DFT in our DFT code, on a free-standing monolayer that repeats only in its plane, with no symmetry and no vibrations. r²SCAN+rVV10 made 107 rough relaxations in a cell of 48 sites at one k-point, from different sites, remade bonds, random moves and net spins, and from the lowest neutral shapes among 120 relaxations in the learned potential PET-MAD and in another. r²SCAN+rVV10 relaxed the lowest few at each charge in the main cell of 108 sites at Γ, and HSE06, which has no dispersion here, relaxed the lowest few of those, and each charge's shape at the next. r²SCAN+rVV10 also tried HSE06's lowest. rev-vdW-DF2 relaxed only r²SCAN+rVV10's lowest, or failing that HSE06's. Each of these three functionals has its own lattice, which is held. Forces were brought under 0.025 eV/Å. The charges from −2 to +2 were tried. The screened hybrid is a single point on HSE06's structure. It is r²SCAN with a share of exact exchange that follows the sheet's calculated screening, from 6% at short range to 100% at long range. Spin–orbit coupling is only in the values that name it, which are single points with any moment along the normal. Each listed charge's lowest state in the main cell was tested by our DFT code's search for lower electronic states. A charged cell is corrected to a lone defect by our own form of the dielectric-slab correction (after Komsa and others, Phys. Rev. X 4, 031044), with r²SCAN+rVV10's static polarisabilities and the far atoms' potentials. The large cell has 243 sites.", "lab_check_and_known_error": "This kind missed its lab check for levels, sites and ionisation energies, and passed it for the type of doping. The levels were measured by tunnelling in Mo and W dichalcogenides on substrates, while these sheets are free, and are themselves uncertain by 0.1 to 0.35 eV. With spin–orbit shifts added, HSE06's one-electron levels missed 21 measured depths by 0.30 eV on average (14% of the gap, against a mark of 10%), mostly by being shallower, and ordered 87% of clearly different pairs rightly. Its charge transition levels missed 12 by 0.29 eV (15%), the screened hybrid's by 0.27 (14%), and both ordered only 55% rightly. HSE06 had the measured type of doping in 24 of 26 cases, and the site, shape or spin in 10 of 14, some of them measured on thicker crystals, and two hosts' ionisation energies missed by 3% on average. Before doubtful measurements were set aside those were 25 of 29, 10 of 15 and, for three hosts, 6%. No formation energy was checked against a measurement. In r²SCAN+rVV10, and mostly in Mo and W dichalcogenides, a cell about twice as large moved formation energies and levels by 0.02 eV on average (under 1% of the mean energy or gap), though a shallow carrier's can move by 0.2. In that functional VASP repeated 49 formation energies to 0.02 eV on average (0.7% of their mean size), and 99 levels to under 0.01 eV (0.3% of the gap). In 59 cases from across this kind, a search with three times the starts found an HSE06 state that was over 0.1 eV lower (4% of a typical gap) at 10 of 195 charges, by up to 0.85 eV, though at none in a Mo or W dichalcogenide.", "definitions": "A defect counts as named while its guests stay near their sites and no other atom leaves its own by most of a bond. Other defects of the same atoms, such as swaps, weren't searched in full. Charge transition levels are thermodynamic, between the lowest shapes and spins found at each charge, and include the weakly screened energy of charging a sheet in vacuum. Of the band gaps, only the screened hybrid's and G₀W₀'s have that energy too, so a level just beyond another method's edge (a negative depth) can be inside a free sheet's gap. The screened hybrid's depths can be a few tenths of an eV too large, as its gap is mostly wider than G₀W₀'s and lacks spin–orbit coupling. A substrate or a dielectric would narrow the gap, and make donors and acceptors shallower. A carrier spreads over the cell if its mean weight on the outer half of the atoms is over 60% of that on all. A charge that is only such a carrier isn't counted, and a method that doesn't hold a charge has no value for its levels. A defect that is positive at mid-gap acts as a donor, and one that is negative as an acceptor, while a neutral one may still be a deep trap. There two charges are given where a level lies within 0.1 eV, and a neutral defect's spread carrier counts as given up. The screening length is 2π times the in-plane polarisability. One-electron levels are Kohn–Sham eigenvalues above that method's valence band, aligned by the far atoms with no charge correction. They're among the ten bands on either side of the last filled one, less those that spread over the cell. Without spin or spin–orbit coupling each holds two electrons. HSE06's solid reservoirs have r²SCAN+rVV10's cells, which are scaled to its own minimum unless they hold layers, chains or molecules. In a limit that is rich in one of the host's elements, the monolayer sets the other's, and no further compound is considered. A method in which the monolayer is unstable against its elements has no such limits. Heights count from the bent sheet, and nearest atoms are in Å from the defect's middle, with z along the normal. Moments are Hirshfeld's. A small v is a vacancy.", "notes": ["In HSE06 and r²SCAN+rVV10 neutral Hf_ad is metastable, since the same atoms are lower as another defect, which is described at the end. No barrier between them was calculated, and no other neutral value is of that form.", "Hf_ad(0) is counted, in r²SCAN+rVV10 and the runs that start from it, with a net spin of 4 μB.", "Hf_ad(-1) has another spin within 0.05 eV in HSE06, so its spin is undecided.", "In HSE06 the level to the charge -2 lies well inside the conduction band, and isn't listed."], "host_values": {"lattice_constants_Å": {"HSE06": [3.287], "r²SCAN+rVV10": [3.299], "rev-vdW-DF2": [3.304]}, "bonds_in_HSE06_Å": {"W–Se": [2.52]}, "band_gap_eV": {"HSE06": 2.08, "screened hybrid": 2.58, "r²SCAN+rVV10": 1.7, "rev-vdW-DF2": 1.6, "r²SCAN+rVV10 with spin–orbit coupling": 1.41, "G₀W₀ from r²SCAN, on HSE06's structure": 2.35}, "valence_band_from_the_vacuum_eV": {"HSE06": -5.47, "screened hybrid": -5.77, "r²SCAN+rVV10": -5.34, "rev-vdW-DF2": -5.31, "r²SCAN+rVV10 with spin–orbit coupling": -5.09}, "static_screening_length_in_r²SCAN+rVV10_Å": 44.1, "formation_energy_eV_per_formula_unit": {"HSE06": -1.94, "r²SCAN+rVV10": -1.62, "rev-vdW-DF2": -1.48}}, "formation_energy_when_neutral_eV": {"caution": "Some of these results are doubtful; see the notes after them.", "from hcp Hf": {"HSE06": 4.96, "r²SCAN+rVV10": 4.9, "rev-vdW-DF2": 4.85, "r²SCAN+rVV10 in the large cell": 4.91}, "notes_on_the_results": {"caution": ["At the charge 0, r²SCAN+rVV10 has another shape or spin than HSE06, and rev-vdW-DF2 starts from that. At the charge 0 the same atoms were 2.5 eV lower as another defect, in HSE06, which isn't counted."]}}, "energy_released_as_the_free_neutral_atom_joins_the_sheet_eV": {"HSE06": 1.15, "r²SCAN+rVV10": 1.79, "rev-vdW-DF2": 1.63, "r²SCAN+rVV10 in the large cell": 1.78}, "charge_with_the_Fermi_level_at_mid_gap": {"HSE06": "+1", "screened hybrid": "+1", "r²SCAN+rVV10": "+1", "rev-vdW-DF2": "+1 or 0"}, "charges_stable_within_the_gap": {"HSE06": [1, 0], "screened hybrid": [1, 0, -1]}, "charge_transition_levels": [{"transition": "(+2/+1)", "from_the_vacuum_eV": {"HSE06": -5.87, "screened hybrid": -5.94, "r²SCAN+rVV10": -5.96, "rev-vdW-DF2": -5.96, "r²SCAN+rVV10 with spin–orbit coupling": -5.94, "r²SCAN+rVV10 in the large cell": -5.94}, "above_the_valence_band_eV": {"HSE06": -0.39, "screened hybrid": -0.17, "r²SCAN+rVV10": -0.61, "rev-vdW-DF2": -0.64, "r²SCAN+rVV10 with spin–orbit coupling": -0.85, "r²SCAN+rVV10 in the large cell": -0.59}, "below_the_conduction_band_eV": {"HSE06": 2.47, "screened hybrid": 2.75, "r²SCAN+rVV10": 2.32, "rev-vdW-DF2": 2.24, "r²SCAN+rVV10 with spin–orbit coupling": 2.26, "r²SCAN+rVV10 in the large cell": 2.3}}, {"transition": "(+1/0)", "caution": "Some of these results are doubtful; see the notes after them.", "from_the_vacuum_eV": {"HSE06": -4.21, "screened hybrid": -4.2, "r²SCAN+rVV10": -4.29, "rev-vdW-DF2": -4.47, "r²SCAN+rVV10 with spin–orbit coupling": -4.3, "r²SCAN+rVV10 in the large cell": -4.27}, "above_the_valence_band_eV": {"HSE06": 1.26, "screened hybrid": 1.56, "r²SCAN+rVV10": 1.05, "rev-vdW-DF2": 0.85, "r²SCAN+rVV10 with spin–orbit coupling": 0.79, "r²SCAN+rVV10 in the large cell": 1.08}, "below_the_conduction_band_eV": {"HSE06": 0.81, "screened hybrid": 1.01, "r²SCAN+rVV10": 0.65, "rev-vdW-DF2": 0.75, "r²SCAN+rVV10 with spin–orbit coupling": 0.62, "r²SCAN+rVV10 in the large cell": 0.62}, "notes_on_the_results": {"caution": ["At the charge 0, r²SCAN+rVV10 has another shape or spin than HSE06, and rev-vdW-DF2 starts from that. At the charge 0 the same atoms were 2.5 eV lower as another defect, in HSE06, which isn't counted."]}}, {"transition": "(0/-1)", "caution": "Some of these results are doubtful; see the notes after them.", "from_the_vacuum_eV": {"HSE06": -3.17, "screened hybrid": -3.34, "r²SCAN+rVV10": -3.42, "rev-vdW-DF2": -3.58, "r²SCAN+rVV10 with spin–orbit coupling": -3.43, "r²SCAN+rVV10 in the large cell": -3.42}, "above_the_valence_band_eV": {"HSE06": 2.3, "screened hybrid": 2.43, "r²SCAN+rVV10": 1.93, "rev-vdW-DF2": 1.74, "r²SCAN+rVV10 with spin–orbit coupling": 1.66, "r²SCAN+rVV10 in the large cell": 1.92}, "below_the_conduction_band_eV": {"HSE06": -0.23, "screened hybrid": 0.15, "r²SCAN+rVV10": -0.23, "rev-vdW-DF2": -0.14, "r²SCAN+rVV10 with spin–orbit coupling": -0.25, "r²SCAN+rVV10 in the large cell": -0.22}, "notes_on_the_results": {"caution": ["At the charge 0, r²SCAN+rVV10 has another shape or spin than HSE06, and rev-vdW-DF2 starts from that. At the charge 0 the same atoms were 2.5 eV lower as another defect, in HSE06, which isn't counted. At the charge -1 the same atoms were 3.4 eV lower as another defect, in HSE06, which isn't counted."]}}], "agreement_of_the_methods": "HSE06, r²SCAN+rVV10 and rev-vdW-DF2 agree on the sign of the formation energy from the elements, and span 0.11 eV, or 2% of the largest. HSE06, screened hybrid, r²SCAN+rVV10 and rev-vdW-DF2 agree on its charge at mid-gap, though a level lies close to there. From the vacuum, the 4 functionals' (+2/+1) levels span 0.09 eV, or 4% of HSE06's gap. From the vacuum, the 4 functionals' (+1/0) levels span 0.27 eV, or 13% of HSE06's gap. From the vacuum, the 4 functionals' (0/-1) levels span 0.41 eV, or 20% of HSE06's gap.", "states": [{"charge": 2, "method": "HSE06", "net_spin_μB": 2, "structure": "One Hf lies 1.65 Å beyond the sheet's outer plane of atoms, in line with a site of W along the normal, with 3 Se at 2.57 Å and 1 W at 3.29 Å.", "largest_moments_μB": ["Hf 1.51", "Se 0.06", "Se 0.06", "Se 0.06", "W 0.06"], "Bader_charges_e": ["Hf +1.41"], "one_electron_levels_in_the_gap_eV": {"HSE06": ["0.03 (×2): up, filled, 39% on Hf, 38% on W, 24% on Se", "0.97: up, empty, 48% on Hf, 27% on Se, 24% on W", "1.58 (×2): up, empty, 35% on Hf, 33% on W, 31% on Se", "1.79: up, empty, 45% on Hf, 36% on W, 19% on Se", "1.47: down, empty, 37% on Hf, 33% on W, 30% on Se", "1.81 (×2): down, empty, 40% on W, 38% on Se, 22% on Hf", "1.86 (×2): down, empty, 44% on W, 35% on Se, 22% on Hf", "1.92: down, empty, 76% on W, 16% on Se, 9% on Hf"], "r²SCAN+rVV10 with spin–orbit coupling": ["0.38: empty", "0.91 (×2): empty", "1.03 (×2): empty", "1.09: empty", "1.17: empty", "1.25 (×2): empty", "1.40: empty"]}, "charge_correction_eV": 3.49, "nearest_atoms": ["Hf 0.00 0.00 3.34", "Se 1.70 -0.98 1.69", "Se 0.00 1.97 1.69", "Se -1.70 -0.98 1.69", "W 0.00 0.00 0.05"]}, {"charge": 1, "method": "HSE06", "net_spin_μB": 3, "structure": "One Hf lies 1.80 Å beyond the sheet's outer plane of atoms, in line with a site of W along the normal, with 3 Se at 2.65 Å and 1 W at 3.43 Å.", "largest_moments_μB": ["Hf 2.08", "Se 0.10", "Se 0.10", "Se 0.10", "W 0.07", "W 0.07", "W 0.07"], "Bader_charges_e": ["Hf +1.02"], "one_electron_levels_in_the_gap_eV": {"HSE06": ["0.48 (×2): up, filled, 62% on Hf, 20% on Se, 18% on W", "0.62: up, filled, 56% on Hf, 24% on Se, 20% on W", "1.93 (×2): up, empty, 37% on W, 36% on Se, 27% on Hf", "1.82: down, empty, 41% on W, 34% on Se, 24% on Hf"], "r²SCAN+rVV10 with spin–orbit coupling": ["0.19: filled", "0.29 (×2): filled", "1.20 (×2): empty", "1.30 (×2): empty", "1.36 (×2): empty"]}, "charge_correction_eV": 0.87, "nearest_atoms": ["Hf 0.00 0.00 3.50", "Se 0.00 1.96 1.70", "Se 1.69 -0.98 1.70", "Se -1.70 -0.98 1.70", "W 0.00 0.00 0.07"], "next_states_found": [{"higher_by_eV": {"HSE06": 0.2}, "net_spin_μB": 1, "structure": "One Hf lies 1.85 Å beyond the sheet's outer plane of atoms, in line with a site of W along the normal, with 3 Se at 2.67 and 2.70 (×2) Å and 1 W at 3.46 Å."}]}, {"charge": 0, "method": "HSE06", "net_spin_μB": 2, "structure": "One Hf lies 1.89 Å beyond the sheet's outer plane of atoms, in line with a site of W along the normal, with 3 Se at 2.68 Å and 1 W at 3.50 Å.", "largest_moments_μB": ["Hf 1.12", "Se 0.09", "Se 0.09", "Se 0.09", "W 0.08", "W 0.08", "W 0.08"], "Bader_charges_e": ["Hf +0.75"], "one_electron_levels_in_the_gap_eV": {"HSE06": ["1.02 (×2): up, filled, 57% on Hf, 23% on Se, 20% on W", "1.08: up, filled, 45% on Hf, 29% on Se, 26% on W", "1.30: down, filled, 62% on Hf, 20% on W, 19% on Se"], "r²SCAN+rVV10 with spin–orbit coupling": ["0.48: filled", "0.59: filled", "0.67: filled", "1.09: filled", "1.33: empty", "1.41: empty"]}, "nearest_atoms": ["Hf 0.00 0.00 3.58", "Se 0.00 1.95 1.74", "Se 1.68 -0.97 1.74", "Se -1.68 -0.97 1.74", "W 0.00 0.00 0.09"], "next_states_found": [{"higher_by_eV": {"HSE06": 0.07}, "net_spin_μB": 4, "structure": "One Hf lies 1.72 Å beyond the sheet's outer plane of atoms, in line with a site of W along the normal, with 3 Se at 2.55, 2.59 and 2.62 Å and 1 W at 3.35 Å."}]}, {"charge": -1, "method": "HSE06", "net_spin_μB": 5, "structure": "One Hf lies 1.66 Å beyond the sheet's outer plane of atoms, in line with a site of W along the normal, with 3 Se at 2.54 Å and 1 W at 3.32 Å.", "largest_moments_μB": ["Hf 2.20", "W 0.65", "Se 0.19", "Se 0.19", "Se 0.19", "W 0.18", "W 0.18"], "Bader_charges_e": ["Hf +0.87"], "one_electron_levels_in_the_gap_eV": {"HSE06": ["1.06: up, filled, 55% on Hf, 23% on Se, 22% on W", "1.23 (×2): up, filled, 44% on Hf, 28% on Se, 28% on W", "1.60 (×2): up, filled, 39% on W, 33% on Se, 27% on Hf"], "r²SCAN+rVV10 with spin–orbit coupling": ["0.61: filled", "0.88: filled", "0.91: filled", "1.21 (×2): filled"]}, "charge_correction_eV": 0.78, "nearest_atoms": ["Hf 0.00 0.00 3.36", "Se 0.00 1.99 1.79", "Se 1.73 -1.00 1.79", "Se -1.73 -1.00 1.78", "W 0.00 0.00 0.04"], "next_states_found": [{"higher_by_eV": {"HSE06": 0.03}, "net_spin_μB": 3, "structure": "One Hf lies 1.78 Å beyond the sheet's outer plane of atoms, in line with a site of W along the normal, with 3 Se at 2.58 (×2) and 2.66 Å and 1 W at 3.39 Å."}, {"higher_by_eV": {"HSE06": 0.06}, "net_spin_μB": 1, "structure": "One Hf lies 1.80 Å beyond the sheet's outer plane of atoms, in line with a site of W along the normal, with 3 Se at 2.61 and 2.64 (×2) Å and 1 W at 3.40 Å. Its moments are opposed (a broken-symmetry state), so this isn't a true gap between multiplets."}]}], "lowest_neutral_shapes_of_the_search": [{"method": "r²SCAN+rVV10, roughly, in the small cell", "above_the_lowest_eV": 0.0, "net_spin_μB": 4, "structure": "One Hf lies 1.71 Å beyond the sheet's outer plane of atoms, in line with a site of W along the normal, with 3 Se at 2.55 and 2.60 (×2) Å and 1 W at 3.35 Å."}, {"method": "r²SCAN+rVV10, roughly, in the small cell", "above_the_lowest_eV": 0.47, "net_spin_μB": 2, "structure": "One Hf lies 1.32 Å beyond the sheet's outer plane of atoms, in a hollow, with 3 Se at 2.45 Å and 3 W at 3.46 (×2) and 3.50 Å."}, {"method": "r²SCAN+rVV10, roughly, in the small cell", "above_the_lowest_eV": 0.63, "net_spin_μB": 2, "structure": "One Hf lies 2.12 Å beyond the sheet's outer plane of atoms, in a hollow, with 3 Se at 2.83 Å."}], "the_same_neutral_atoms_as_another_defect": {"lower_by_eV": {"HSE06": 2.54, "r²SCAN+rVV10": 2.52}, "method": "HSE06", "net_spin_μB": 0, "structure": "One Se lies 2.59 Å outwards and 0.56 Å sideways from a site of Se, with 1 Hf at 2.37 Å. From it, that site's other neighbours are 3 W at 4.42 and 4.84 (×2) Å. One Hf lies 0.57 Å outwards and 0.67 Å sideways from a site of Se, with 5 Se at 2.37, 2.73 (×2) and 3.37 (×2) Å and 4 W at 2.85 (×2), 3.29 and 3.80 Å."}, "run_times": ["r²SCAN+rVV10 single point in our DFT code (48 atoms): 18 s on 4 vCPUs (AMD EPYC).", "r²SCAN+rVV10 rough relaxations of the search, up to eight in turn, in our DFT code, 18 runs (49 atoms): 212 to 9,698 s each on 4 vCPUs (AMD EPYC, Intel Xeon).", "relaxations with a learned potential, and not DFT (49 atoms): 8 s on one shared H100.", "relaxations with the learned potential PET-MAD, and not DFT (49 atoms): 125 s on 16 vCPUs (AMD EPYC).", "r²SCAN+rVV10 single point in our DFT code, 7 runs (108 to 109 atoms): 36 to 229 s each on 16 vCPUs (AMD EPYC, Intel Xeon).", "r²SCAN+rVV10 relaxation in our DFT code, 14 runs (109 atoms): 95 to 2,661 s each on 16 vCPUs (AMD EPYC, Intel Xeon).", "HSE06 single point in our DFT code (108 atoms): 14 s on one H200.", "HSE06 relaxation in our DFT code, 10 runs (109 atoms): 14 to 37 s each on one H200.", "HSE06 relaxation in our DFT code, 4 runs (109 atoms): 20 to 80 s each on one H100.", "r²SCAN+rVV10 search for a lower electronic state in our DFT code, 7 runs (109 atoms): 253 to 736 s each on 16 vCPUs (AMD EPYC, Intel Xeon).", "HSE06 search for a lower electronic state in our DFT code, 5 runs (109 atoms): 39 to 76 s each on one H200.", "screened hybrid single point in our DFT code (108 atoms): 24 s on one H100.", "screened hybrid single point with a search for a lower electronic state in our DFT code, 4 runs (109 atoms): 103 to 240 s each on one H200.", "rev-vdW-DF2 single point in our DFT code (108 atoms): 27 s on 16 vCPUs (AMD EPYC).", "rev-vdW-DF2 relaxation with a search for a lower electronic state in our DFT code, 5 runs (109 atoms): 191 to 389 s each on 16 vCPUs (AMD EPYC).", "r²SCAN+rVV10 spin–orbit single point in our DFT code (108 atoms): 14 s on one H100.", "r²SCAN+rVV10 spin–orbit single point with a search for a lower electronic state in our DFT code, 4 runs (109 atoms): 37 to 112 s each on one H200.", "r²SCAN+rVV10 single point in our DFT code (243 atoms): 13 s on one H200.", "r²SCAN+rVV10 relaxation in our DFT code, 4 runs (244 atoms): 27 to 41 s each on one H200.", "HSE06 search for a lower electronic state in our DFT code (109 atoms): 55 s on one H100.", "screened hybrid single point with a search for a lower electronic state in our DFT code (109 atoms): 114 s on one H100.", "r²SCAN+rVV10 spin–orbit single point with a search for a lower electronic state in our DFT code (109 atoms): 166 s on one H100.", "r²SCAN+rVV10 relaxation in our DFT code (244 atoms): 35 s on one H100."]}